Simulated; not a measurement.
{"formula": "AmP", "space_group": "Fm-3m", "property": "relaxed structure and formation energy", "method": {"name": "r²SCAN", "program": "dft", "known_error": "On compounds of Pa to Cm in our tests, with or without rVV10, it missed over 50 measured formation enthalpies by 0.07 to 0.08 eV per atom and 147 volumes by 2.2% on average."}, "notes": ["DFT took every step of the relaxation. No distortion of lower symmetry was looked for, except any that an order of spins or orbitals brings, so the crystal may be unstable against one.", "The hull is built from a list of measured and predicted phases of these elements, in the same method. Most of those were relaxed by a learned potential and then loosely by DFT, which in a few left the potential's cell as it was.", "In our tests the cohesive energies of Th to Cm missed by up to 1 eV per atom.", "The density takes Am's mass number as 243.", "The states at the Fermi level are averaged over about 0.1 eV.", "Nearly all the compounds of Am from which the hull is built are copies of like elements' compounds, so a missing competing phase is likelier than usual.", "A partly filled 5f shell has several states in r²SCAN, and a calculation can end in one that is up to 0.1 eV per atom above the lowest, with another gap and another ranking of the magnetic orders. In our tests, r²SCAN's volumes for metals with moments on americium ran from 4 to 15% too large. In our tests against measurement, r²SCAN bound trivalent americium too weakly, by about 0.8 eV for each Am atom, and tetravalent by 0.4. So it can make americium divalent where it really isn't.", "The moments on americium are the spins alone, without the orbital moment. In trivalent americium, the usual kind, the orbital moment cancels the spin, so americium may really have no moment.", "Americium has no stable isotope, so this crystal is radioactive.", "DFT can miss strong correlation in the 5f bands of americium, so the real states at the Fermi level may be quite different.", "r²SCAN can give a metal moments that are too large, or that the real one lacks, and can choose the wrong order."], "caution": "Some of these results are doubtful; see the notes after them.", "structure": {"cell": {"a": 5.781}, "sites": [["Am", "4a", 0, 0, 0], ["P", "4b", 0.5, 0.5, 0.5]], "relaxed_in": "r²SCAN", "before_relaxation": {"source": "a measured one from the Crystallography Open Database", "space_group": "Fm-3m", "cell": {"a": 5.711}, "sites": [["Am", "4a", 0, 0, 0], ["P", "4b", 0.5, 0.5, 0.5]]}}, "values": {"formation_energy_eV_per_atom": -1.345, "energy_above_hull_meV_per_atom": 0, "cohesive_energy_eV_per_atom": 4.18, "band_gap_eV": 0.0, "states_at_fermi_level_per_eV_per_atom": 1.26, "unenhanced_sommerfeld_coefficient_mJ_per_K2_per_mol_of_atoms": 2.97, "density_g_per_cm3": 9.42, "volume_Å3_per_atom": 24.15, "magnetic_order": "ferromagnetic", "kind_of_order_is_decided_in_this_method": true, "net_moment_μB_per_formula_unit": 6.0, "formation_energy_with_spin_orbit_eV_per_atom": -1.442, "band_gap_with_spin_orbit_eV": 0.0, "states_at_fermi_level_with_spin_orbit_per_eV_per_atom": 1.98, "dimensions_of_bonding": 3, "is_polar": false, "nearest_neighbours_Å": {"Am–P": 2.89}, "neighbours": {"Am": "6 P at 2.89 Å [AmP₆ octahedron]", "P": "6 Am at 2.89 Å"}, "lowest_mixture_of_other_formulas": [{"formula": "Am3P4", "space_group": "Fdd2", "share_of_atoms": 0.5, "formation_energy_eV_per_atom": -1.138, "structure_is_by_analogy": true}, {"formula": "Am4P3", "space_group": "I-43d", "share_of_atoms": 0.5, "formation_energy_eV_per_atom": -1.355, "structure_is_by_analogy": true}], "energy_above_that_mixture_meV_per_atom": -98}, "measured": ["Measured at an unlisted temperature: a = 5.711 Å (Radiochemical and Radioanalytical Letters 20, 371, 1975; COD 1008974). The relaxed volume is 3.7% larger.", "Measured: volume 23.29 Å³/atom (diffraction)."], "notes_on_the_results": {"notes": ["The values with spin–orbit coupling rest on a further run, with no atom moved and the spins started along c. All the others leave it out. With Pa to Cm we haven't tested the coupling's effect on the formation energy, which can differ much between functionals. The coupling's change in the states at the Fermi level is so large that it may come from a sharp peak in the density of states, and is then unreliable.", "The formation energy is relative to distorted double hcp Am (antiferromagnetic in r²SCAN, unlike the real metal) and black P (measured enthalpies usually start from red P or else from white P, which lies higher).", "Another structure of this formula, one built by analogy with a form of EuAs, in space group P6_3/mmc, lies 91 meV per atom above the crystal.", "The relaxed crystal is itself among the listed phases, and the Materials Project or the COD lists a sample in its space group."]}, "run_times": {"relaxation_and_ground_state": ["r²SCAN single point, 4 runs (spin-polarised): from 3 s (2 atoms, 6×6×6 k-mesh) to 18 s (4 atoms, 864 k-points, light settings) on 4 vCPUs, summing to 38 s.", "r²SCAN single point (8 atoms, 432 k-points, spin-polarised, light settings): 4 s on one H100 GPU.", "r²SCAN single point (8 atoms, 432 k-points, spin-polarised, light settings): 8 s on 16 vCPUs (Intel Xeon).", "r²SCAN relaxation, 3 runs (spin-polarised): from 6 s (2 atoms, 2,000 k-points, 5 steps) to 18 s (4 atoms, 2,048 k-points, 5 steps) on one H100 GPU, summing to 31 s.", "r²SCAN single point with band energies, 2 runs (2 atoms, 16×16×16 k-mesh, spin-polarised): 7 s (bands at 5 k-points) and 11 s (bands at 145 k-points) on 4 vCPUs (AMD EPYC 9R45).", "r²SCAN single point with density of states (2 atoms, 14×14×14 k-mesh, spin-polarised): 18 s on 4 vCPUs (Intel Xeon Platinum 8488C).", "r²SCAN+SOC single point with density of states (2 atoms, 14×14×14 k-mesh): 44 s on 16 vCPUs (Intel Xeon).", "Together these used 19 vCPU-minutes and 35 s of an H100."]}}